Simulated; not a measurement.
{"formula": "CsYZnSe3", "space_group": "Cmcm", "property": "band gap under pressure", "method": {"name": "r²SCAN+rVV10, from cells of slightly less and more volume with the shape and atoms relaxed, at 0 K", "program": "dft", "known_error": "In our tests of r²SCAN on nine mostly stiff crystals without moments, the gap's dE/d ln V was on average 1.0 eV from the measured one and its dE/dP 7 meV per GPa, though a soft crystal's error per GPa can be many times that."}, "notes": ["The remaining notes are on the crystal's structure and ground state.", "The gap in r²SCAN+rVV10 is typically 20 to 30% too narrow, by our tests."], "caution": "Some of these results are doubtful; see the notes after them.", "values": {"gap_slope_with_pressure_meV_per_GPa": -69.0, "gap_slope_with_log_volume_eV": 1.91, "least_direct_gap_slope_with_log_volume_eV": 0.21, "hydrostatic_bulk_modulus_GPa": 27.7}, "structure": {"cell": {"a": 4.129, "b": 15.784, "c": 10.908}, "sites": [["Cs", "4c", 0, 0.2589, 0.25], ["Y", "4a", 0, 0, 0], ["Zn", "4c", 0, 0.5409, 0.25], ["Se", "4c", 0, 0.946, 0.25], ["Se", "8f", 0, 0.3807, 0.5587]], "relaxed_in": "r²SCAN+rVV10", "starting_structure": "a measured one from the Crystallography Open Database"}, "ground_state": {"method": "r²SCAN+rVV10", "program": "dft", "energy_above_hull_meV_per_atom": 0, "band_gap_eV": 2.55, "magnetic_order": "none"}, "notes_on_the_results": {"notes": ["With 2% less and more volume (steps of 0.02 in ln V), and the shape and atoms relaxed, the pressure changes by +0.58 and −0.53 GPa, which is a bulk modulus of 27.7 GPa. Each 1% of volume changes a by 0.23%, b by 0.55% and c by 0.22%.", "The r²SCAN+rVV10 gap changes by −40 meV when squeezed and by +36 meV when stretched, so dE/d ln V is 1.91 eV and dE/dP is −69.0 meV per GPa.", "The least direct gap changes by −7 meV when squeezed and by +1 meV when stretched, so its dE/d ln V is 0.21 eV and its dE/dP is −7.7 meV per GPa. The two sides differ, so that slope is rough.", "A slope of under 1 eV in the volume is within the method's error, so even its sign is unsure."]}, "run_times": {"this_property": ["r²SCAN+rVV10 relaxation in a fixed cell, 6 runs (12 atoms, 120 k-points): from 11 s (2 steps) to 25 s (4 steps) on 16 vCPUs (AMD EPYC), summing to 1.7 min.", "r²SCAN+rVV10 single point with band energies, 3 runs (12 atoms, 48 k-points, bands at 54 k-points): 10 to 11 s each on 16 vCPUs (AMD EPYC), summing to 32 s.", "Together these used 36 vCPU-minutes."]}}